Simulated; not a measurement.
{"material": "amorphous W₃₃Te₆₇ oxide", "family": "optical oxide films and glasses", "design": {"base": "Te", "second": "W", "second_percent": 33, "third": null, "third_percent": 0, "fourth": null, "fourth_percent": 0}, "nominal_atomic_percent": {"O": 69.97, "Te": 20.12, "W": 9.91}, "method": "The learned potential PET-MAD-S 1.6 cooled 6 melts of about 100 atoms (starting temperature 3100 to 4500 K) at 69 to 99 K/ps, with its pressure corrected to DFT's, to 45% of their starting temperature, and then to 300 K in a few ps. r²SCAN+rVV10 then relaxed each glass's atoms and volume at 0 K. Springs kept the hot anions from pairing. So fast a quench leaves more disorder than a real glass has, and the composition may really crystallise or unmix. VASP then calculated the cells in r²SCAN+rVV10 at one k-point, without spin. A cell counts as relaxed if no force is over 0.15 eV/Å. A learned potential proposes how the ions follow a strain or a field, and directions in which it slides are pinned. That can leave one cell's modulus a fifth too high. The moduli are Voigt's averages, an upper bound. Neighbours are counted within 1.32 times the cation's usual distance to its three nearest anions, and their means are over the cations. The mean bond length averages each kind of bond's median. The formation energy is from the elements' crystals and molecules, whose runs had their own cutoff and k-meshes, with no correction. The electrons' responses are plain r²SCAN's. The spectrum is of independent electrons on a finer mesh, with the empty bands raised by HSE06's shift. Tauc's line is fitted where α is 30,000 to 200,000 per cm, and no gap is given where it ends well below the cells' lowest transitions. The index is at 633 nm, from ε∞ in a finite field, with that spectrum's dispersion.", "check_against_measurements": {"summary": "Against measurements on dense films and bulk glasses of oxides and oxynitrides, this method's mean error, and its root-mean-square error in a change, were: density 1% low and 5% (45 cases); Young's modulus 18% low and 21% (29 cases); index 1% high and 3% (34 cases); dielectric constant κ 3% low and 37% (76 cases); Tauc gap 13% low and 23% (31 cases, and 1 with no value). Over amorphous materials of all sorts, they were 1% high and 2% for 50 bond lengths, and 1% high and 13% for 53 coordination numbers. No formation energy or thermal conductivity was compared.", "properties": {"density": {"bar": "met", "least_change_taken_as_resolved": "12%"}, "Young's modulus": {"bar": "missed, with an error in a change of 21% (23% among films), against a bar of 11% and 64% for predicting no change", "least_change_taken_as_resolved": "26%"}, "refractive index": {"bar": "missed, with an error in a change of 4.1% among films, against a bar of 3.5% and 19% for predicting no change", "least_change_taken_as_resolved": "7%"}, "dielectric constant κ": {"bar": "missed, with an error in a change of 37% (45% among films), against a bar of 15% and 90% for predicting no change", "least_change_taken_as_resolved": "57%"}, "Tauc gap": {"bar": "missed, with an error in a change of 23%, against a bar of 9% and 39% for predicting no change", "least_change_taken_as_resolved": "26%"}, "mean bond length": {"bar": "missed, with an error in a change of 2.7% among films, against a bar of 2% and 22% for predicting no change", "least_change_taken_as_resolved": "4%"}, "mean coordination number": {"bar": "missed, with an error in a change of 13% (15% among films), against a bar of 10% and 69% for predicting no change", "least_change_taken_as_resolved": "17%"}}}, "density_g_per_cm3": {"mean": 5.863, "standard_error": 0.015, "cells": 6}, "youngs_modulus_gpa": {"mean": 41.862, "standard_error": 0.956, "cells": 6}, "refractive_index": {"mean": 2.138, "standard_error": 0.005, "cells": 4}, "static_dielectric_constant": {"mean": 23.224, "standard_error": 0.815, "cells": 4}, "tauc_gap_ev": {"mean": 3.482, "standard_error": 0.034, "cells": 4}, "mean_coordination": {"mean": 4.58, "standard_error": 0.018, "cells": 6}, "mean_bond_length_angstrom": {"mean": 1.936, "standard_error": 0.005, "cells": 6}, "formation_energy_ev_per_atom": {"mean": -1.539, "standard_error": 0.003, "cells": 6}, "reuss_lower_bound_on_youngs_modulus_gpa": 36.419, "neighbours": {"O": {"Te": {"number": 1.19, "median_distance_angstrom": 1.967}, "W": {"number": 0.775, "median_distance_angstrom": 1.889}}, "Te": {"O": {"number": 4.149, "median_distance_angstrom": 1.967}}, "W": {"O": {"number": 5.45, "median_distance_angstrom": 1.889}}}, "spectrum": {"note": "Near and below the gap it includes the defect states that so fast a quench leaves.", "photon_energy_ev": [2.5, 3.0, 3.5, 4.0, 4.5, 5.0, 5.5, 6.0, 6.5], "epsilon_2": [0.0, 0.0, 0.077, 0.528, 1.686, 3.321, 4.872, 5.504, 5.638]}, "notes_on_the_results": {"remarks": ["HSE06's highest filled and lowest empty levels at Γ, which may be a defect's, lie 3.81, 3.34, 3.65, 3.31 eV apart in the cells. It puts the six levels on each side of the gap 0.90 eV further apart, on average, than r²SCAN does.", "Tauc's line is fitted to the cells' mean r²SCAN spectrum of independent electrons, raised by that much, where α is 30,000 to 200,000 cm⁻¹. α first reaches 10,000 cm⁻¹ at 3.65 eV and 100,000 cm⁻¹ at 4.35 eV.", "The cells' own indices are 2.143, 2.133, 2.147, 2.128, and those cells' mean density is 5.871 g/cm³."]}, "run_times": ["melt and quench on the learned potential PET-MAD-S 1.6 (with VASP's single points, to correct its pressure), 6 runs (100 to 103 atoms): 9,559 to 16,918 s each on 4 vCPUs (AMD EPYC).", "r²SCAN+rVV10 relaxation in VASP, 6 runs (100 to 103 atoms): 593 to 2,035 s each on 16 vCPUs (AMD EPYC, Intel Xeon).", "r²SCAN response to a field in VASP, 4 runs (100 atoms): 1,675 to 4,280 s each on 16 vCPUs (AMD EPYC, Intel Xeon).", "r²SCAN+rVV10 force constants in VASP, 4 runs (100 atoms): 651 to 1,000 s each on 16 vCPUs (AMD EPYC, Intel Xeon).", "r²SCAN+rVV10 elastic constants in VASP, 6 runs (100 to 103 atoms): 1,123 to 1,516 s each on 16 vCPUs (AMD EPYC).", "HSE06 levels in VASP, 4 runs (100 atoms): 287 to 549 s each on 16 vCPUs (AMD EPYC).", "r²SCAN optical spectrum in VASP, 4 runs (100 atoms): 862 to 1,295 s each on 16 vCPUs (AMD EPYC)."]}